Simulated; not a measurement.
{"formula": "SrAl2S4", "space_group": "Fddd", "property": "elastic stiffness", "method": {"name": "r²SCAN, from the stresses under strains of about 1% with the atoms relaxed, at 0 K", "program": "dft", "known_error": "In our tests of r²SCAN on semiconductors and insulators without moments, the bulk modulus was typically 6% from the measured one (167 crystals), and the shear modulus 4%, mostly too high (57)."}, "notes": ["The constants are the independent ones, in Voigt's notation, with x along a and y in the plane of a and b.", "The first three moduli are a polycrystal's, as Hill's means of Reuss's and Voigt's bounds, and they give the sound speeds and the Debye temperature. The hydrostatic bulk modulus is a single crystal's, in the limit of zero pressure. The minimum conductivity is Cahill's estimate of what vibrations alone would carry in the same solid fully disordered, at high temperature, and isn't the crystal's.", "An elastically stable crystal can still have unstable vibrations.", "The remaining notes are on the crystal's structure and ground state.", "The gap in r²SCAN is typically 20 to 30% too narrow, by our tests."], "structure": {"origin_choice": 2, "cell": {"a": 12.174, "b": 20.55, "c": 21.04}, "sites": [["Sr", "8a", 0.125, 0.125, 0.125], ["Sr", "8b", 0.125, 0.125, 0.625], ["Sr", "16g", 0.125, 0.125, 0.3736], ["Al", "32h", 0.084, 0.303, 0.2499], ["Al", "32h", 0.1219, 0.2627, 0.7504], ["S", "32h", 0.0007, 0, 0.9189], ["S", "32h", 0.0009, 0.2503, 0.6693], ["S", "32h", 0.0097, 0.3459, 0.4992], ["S", "32h", 0.014, 0.0747, 0.7507]], "relaxed_in": "r²SCAN", "starting_structure": "a calculated one from the Materials Project"}, "values": {"bulk_modulus_GPa": 43.8, "shear_modulus_GPa": 25.9, "young_modulus_GPa": 64.9, "poisson_ratio": 0.25, "elastically_stable": true, "elastic_constants_GPa": {"C11": 109, "C12": 23.1, "C13": 25.4, "C22": 91.1, "C23": 24.4, "C33": 59.5, "C44": 18.2, "C55": 22.6, "C66": 32.0}, "density_g_per_cm3": 2.72, "hydrostatic_bulk_modulus_GPa": 42.5, "bulk_modulus_bounds_GPa": [42.5, 45.0], "shear_modulus_bounds_GPa": [24.8, 27.0], "universal_anisotropy_index": 0.49, "bulk_over_shear_modulus": 1.69, "young_moduli_along_x_y_z_GPa": [96.0, 79.5, 49.4], "linear_compressibilities_along_x_y_z_per_TPa": [5.01, 6.49, 12.0], "longitudinal_sound_speed_km_per_s": 5.36, "transverse_sound_speed_km_per_s": 3.08, "mean_sound_speed_km_per_s": 3.43, "debye_temperature_K": 356, "minimum_lattice_thermal_conductivity_W_per_m_K": 0.78}, "ground_state": {"method": "r²SCAN", "program": "dft", "energy_above_hull_meV_per_atom": 0, "magnetic_order": "none"}, "run_times": {"this_property": ["r²SCAN relaxation in a fixed cell for the elastic constants, 7 runs (56 atoms, 16 k-points): from 35 s (3 steps) to 79 s (5 steps) on 16 vCPUs (AMD EPYC), summing to 7.0 min."]}}